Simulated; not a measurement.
{"series": "K through openings in monolayer GaSe", "what_changes": "the opening", "about": "These values are gathered from the members' own records, and the series may have further members that aren't given here. A pair of members is compared in the methods that have both. The methods disagree on it if two put it in opposite orders, each by more than any stated margin, and it's otherwise too close to tell if one is within that margin. Signs are counted likewise. A percentage is null where the mean size is within the margin. Agreement between methods doesn't show that they're right.", "quantities": [{"quantity": "the barrier for one neutral atom to pass through, from where it lands on the upper face (0 where it falls into the opening; a low one can hide a deep trap, as it leaves out the energy to get away), in eV", "methods_and_checks": ["Plane-wave PAW DFT in our DFT code, on a neutral, free-standing sheet. r²SCAN+rVV10 (in TaS₂ and NbS₂, rev-vdW-DF2) relaxed the minima and paths, which the learned potential PET-MAD-S 1.6 proposed, and the other functionals are single points at its structures. The barriers are unchecked, as we found no measured one for a metal's passage through a known opening. Against related measurements, mostly on supported sheets or bulk crystals, r²SCAN+rVV10 missed two of our marks. Taking a top under the free atom's energy plus 0.3 eV as passable, it gave 4 of 5 reported outcomes (3 of them inferred with DFT's help), but not the only one that was blocked, Au at bilayer silica. For K on graphene it gave a binding 46% (0.46 eV) stronger, and a height just over 7% lower, than those on graphite, against marks of 25% and 7%. It met our marks on 6 bond lengths in graphene's holes (1.2% off on average; 4 are EXAFS fits of N-doped carbon powders) and on adatoms' sites and magnetism (5 of 6 right, but not Co's site). The search can miss a lower path or minimum. A second one, with other random starts and twice the effort, moved 5 of 58 random cases' barriers by over 0.1 eV: one down by 0.4 eV (53%), and four up by 8 to 14%. Another learned potential led DFT to a barrier over 0.1 eV lower in 2 of 27 (by 4 to 5%), and to such a deeper minimum in 1 of 28 (by 7% of its binding). Cells about twice as large moved 10 barriers by 0.05 eV on average (1.5% of their mean, but 45% of the smallest), and their binding energies by up to 7%, though the cases that depend most on the k-mesh weren't among them. In 4 cases VASP, on the same structures, differed by up to 0.02 eV in the barrier (at most 8%) and up to 0.13 eV in the binding energy (29% of that one)."], "members": [{"member": "no defect", "r²SCAN+rVV10": 2.97, "HSE06+rVV10": 2.95, "rev-vdW-DF2": 2.85, "RPBE": 3.27}, {"member": "one Se vacancy in the upper face", "note": "The finer k-mesh moved r²SCAN+rVV10's barrier from 3.33 to 3.72 eV, so it probably depends on the cell's size too.", "r²SCAN+rVV10": 3.72, "HSE06+rVV10": 3.52, "rev-vdW-DF2": 3.12, "RPBE": 3.15}], "agreement": {"margin": 0.1, "all methods": {"on_each_member's_sign": {"agree": 2, "disagree": 0}, "on_each_pair's_order": {"agree": 0, "disagree": 1}}, "HSE06+rVV10 against r²SCAN+rVV10": {"on_each_member's_sign": {"agree": 2, "disagree": 0}, "on_each_pair's_order": {"agree": 1, "disagree": 0}, "mean_difference": -0.11, "mean_absolute_difference_as_percent_of_the_mean_size": 3.3, "mean_absolute_difference_in_changes_between_members_as_percent_of_their_mean_size": 24.0}, "rev-vdW-DF2 against r²SCAN+rVV10": {"on_each_member's_sign": {"agree": 2, "disagree": 0}, "on_each_pair's_order": {"agree": 1, "disagree": 0}, "mean_difference": -0.36, "mean_absolute_difference_as_percent_of_the_mean_size": 10.8, "mean_absolute_difference_in_changes_between_members_as_percent_of_their_mean_size": 64.0}, "RPBE against r²SCAN+rVV10": {"on_each_member's_sign": {"agree": 2, "disagree": 0}, "on_each_pair's_order": {"agree": 0, "disagree": 1}, "mean_difference": -0.135, "mean_absolute_difference_as_percent_of_the_mean_size": 13.0, "mean_absolute_difference_in_changes_between_members_as_percent_of_their_mean_size": 116.0}}}, {"quantity": "the atom's binding energy in the deepest minimum that was found at the opening with the sheet's atoms in their places, from the free atom (positive where it binds), in eV", "methods_and_checks": ["Plane-wave PAW DFT in our DFT code, on a neutral, free-standing sheet. r²SCAN+rVV10 (in TaS₂ and NbS₂, rev-vdW-DF2) relaxed the minima and paths, which the learned potential PET-MAD-S 1.6 proposed, and the other functionals are single points at its structures. The barriers are unchecked, as we found no measured one for a metal's passage through a known opening. Against related measurements, mostly on supported sheets or bulk crystals, r²SCAN+rVV10 missed two of our marks. Taking a top under the free atom's energy plus 0.3 eV as passable, it gave 4 of 5 reported outcomes (3 of them inferred with DFT's help), but not the only one that was blocked, Au at bilayer silica. For K on graphene it gave a binding 46% (0.46 eV) stronger, and a height just over 7% lower, than those on graphite, against marks of 25% and 7%. It met our marks on 6 bond lengths in graphene's holes (1.2% off on average; 4 are EXAFS fits of N-doped carbon powders) and on adatoms' sites and magnetism (5 of 6 right, but not Co's site). The search can miss a lower path or minimum. A second one, with other random starts and twice the effort, moved 5 of 58 random cases' barriers by over 0.1 eV: one down by 0.4 eV (53%), and four up by 8 to 14%. Another learned potential led DFT to a barrier over 0.1 eV lower in 2 of 27 (by 4 to 5%), and to such a deeper minimum in 1 of 28 (by 7% of its binding). Cells about twice as large moved 10 barriers by 0.05 eV on average (1.5% of their mean, but 45% of the smallest), and their binding energies by up to 7%, though the cases that depend most on the k-mesh weren't among them. In 4 cases VASP, on the same structures, differed by up to 0.02 eV in the barrier (at most 8%) and up to 0.13 eV in the binding energy (29% of that one)."], "members": [{"member": "no defect", "r²SCAN+rVV10": 1.11, "HSE06+rVV10": 1.03, "rev-vdW-DF2": 1.26, "RPBE": 0.8}, {"member": "one Se vacancy in the upper face", "note": "The finer k-mesh moved r²SCAN+rVV10's barrier from 3.33 to 3.72 eV, so it probably depends on the cell's size too.", "r²SCAN+rVV10": 2.3, "HSE06+rVV10": 2.18, "rev-vdW-DF2": 1.98, "RPBE": 1.66}], "agreement": {"margin": 0.1, "all methods": {"on_each_member's_sign": {"agree": 2, "disagree": 0}, "on_each_pair's_order": {"agree": 1, "disagree": 0}}, "HSE06+rVV10 against r²SCAN+rVV10": {"on_each_member's_sign": {"agree": 2, "disagree": 0}, "on_each_pair's_order": {"agree": 1, "disagree": 0}, "mean_difference": -0.1, "mean_absolute_difference_as_percent_of_the_mean_size": 5.9, "mean_absolute_difference_in_changes_between_members_as_percent_of_their_mean_size": 3.4}, "rev-vdW-DF2 against r²SCAN+rVV10": {"on_each_member's_sign": {"agree": 2, "disagree": 0}, "on_each_pair's_order": {"agree": 1, "disagree": 0}, "mean_difference": -0.085, "mean_absolute_difference_as_percent_of_the_mean_size": 13.8, "mean_absolute_difference_in_changes_between_members_as_percent_of_their_mean_size": 39.5}, "RPBE against r²SCAN+rVV10": {"on_each_member's_sign": {"agree": 2, "disagree": 0}, "on_each_pair's_order": {"agree": 1, "disagree": 0}, "mean_difference": -0.475, "mean_absolute_difference_as_percent_of_the_mean_size": 27.9, "mean_absolute_difference_in_changes_between_members_as_percent_of_their_mean_size": 27.7}}}]}